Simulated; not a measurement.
{"formula": "MgCuAl3", "space_group": "P2_1/m", "property": "plasma frequency and Fermi velocity", "method": {"name": "r²SCAN", "program": "The DFT code and BoltzTraP2 26.3.1", "known_error": "In our tests on 28 metals, its plasma frequencies missed the measured ones by 13% in the median and were mostly too high, most of all in the magnets Fe and FeSn, at 1.7 and 2.6 times the measured."}, "notes": ["BoltzTraP2 interpolated the bands from 7266 irreducible k-points. The sums over the Fermi surface are at 300 K, without spin–orbit coupling. The plasma frequency is Drude's, unscreened. All electrons are taken to have one mean free path λ, which isn't calculated. Correlations that make electrons heavier are left out."], "values": {"plasma_frequency_eV": 6.48, "rms_fermi_velocity_1e5_m_per_s": 9.36, "resistivity_times_mean_free_path_1e-16_ohm_m2": 11.9, "lowest_plasma_frequency_eV": 5.5, "highest_plasma_frequency_eV": 7.09, "resistivity_times_mean_free_path_along_best_axis_1e-16_ohm_m2": 10.0, "resistivity_times_mean_free_path_along_worst_axis_1e-16_ohm_m2": 15.1}, "structure": {"cell": {"a": 6.848, "b": 3.057, "c": 8.041, "beta": 108}, "sites": [["Mg", "2e", 0.1532, 0.25, 0.1631], ["Cu", "2e", 0.4916, 0.25, 0.7501], ["Al", "2e", 0.0868, 0.25, 0.6487], ["Al", "2e", 0.6699, 0.25, 0.5051], ["Al", "2e", 0.6791, 0.25, 0.0786]], "relaxed_in": "r²SCAN", "starting_structure": "a calculated one from the Alexandria database"}, "ground_state": {"method": "r²SCAN", "program": "dft", "energy_above_hull_meV_per_atom": 75, "magnetic_order": "none"}, "notes_on_the_results": {"notes": ["The plasma frequency is 7.09 eV along b, 6.74 at 19° from the normal to the bc plane and 5.50 at 19° from c, with a root mean square of 6.48. On their own k-mesh, these sums have 0.29 states per eV and atom at the Fermi level.", "The resistivity times λ is 10.0 × 10⁻¹⁶ Ω m² along b, 11.5 at 16° from the normal to the bc plane and 15.1 at 16° from c, with a harmonic mean of 11.9.", "The remaining notes are on the crystal's structure and ground state.", "Another structure of this formula, one from Alexandria in space group Pnma, lies 34 meV per atom below the crystal."]}, "run_times": {"this_property": ["r²SCAN single point with band energies, 14 runs (10 atoms, 270 k-points): from 8 s (bands at 132 k-points) to 45 s (bands at 1,454 k-points) on 16 vCPUs (Intel Xeon), summing to 6.0 min.", "BoltzTraP2, band interpolation and Boltzmann transport, 4 runs (10 atoms, 7 bands): from 13 s (132 irreducible k-points) to 44 s (2,600 irreducible k-points) on 4 vCPUs (Intel Xeon), summing to 90 s.", "BoltzTraP2, band interpolation and Boltzmann transport (10 atoms, 7 bands, 7,266 irreducible k-points): 3.9 min on 32 vCPUs (AMD EPYC).", "Together these used 3.8 vCPU-hours."]}}